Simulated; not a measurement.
{"formula": "BaCoIrGe2", "space_group": "I-4m2", "property": "band gap", "method": {"name": "HSE06, without phonons or spin–orbit coupling", "program": "dft", "known_error": "In our tests HSE06 closed several narrow gaps, of up to 0.3 eV, and an optical one of 0.75 eV. A zero can also be false where the real crystal has a lower symmetry."}, "notes": ["The remaining notes are on the crystal's structure and ground state.", "r²SCAN puts the magnetic metals Cr, Fe and Co too low in energy beside many of their compounds, so one that has been made can seem unstable, most of all where that element is among its competing phases."], "caution": "Some of these results are doubtful; see the notes after them.", "values": {"band_gap_eV": 0.0, "sizes_of_the_largest_moments_within_atomic_spheres_μB": {"Co": 1.62}}, "structure": {"cell": {"a": 4.092, "c": 12.326}, "sites": [["Ba", "2a", 0, 0, 0], ["Co", "2c", 0, 0.5, 0.25], ["Ir", "2d", 0, 0.5, 0.75], ["Ge", "4e", 0, 0, 0.3503]], "relaxed_in": "r²SCAN", "starting_structure": "a calculated one from the Open Quantum Materials Database"}, "ground_state": {"method": "r²SCAN", "program": "dft", "energy_above_hull_meV_per_atom": 40, "band_gap_eV": 0.0, "band_gap_with_spin_orbit_eV": 0.0, "magnetic_order": "antiferromagnetic", "kind_of_order_is_decided_in_this_method": false}, "notes_on_the_results": {"notes": ["The moments change markedly in HSE06: one on Co is 1.62 μB, against 0.50 μB in r²SCAN.", "In a metal a hybrid usually overstates the moments of d electrons, so the larger moment needn't be the right one.", "The remaining notes are on the crystal's structure and ground state.", "The magnetic order is undecided, since the lowest states are too close to rank with confidence. Only some starts reach its moments, and DFT often gives such a metal moments that the real one lacks, so this one's may not be real."]}, "run_times": {"this_property": ["HSE06 single point with band energies (10 atoms, 100 k-points, bands at 8 k-points, spin-polarised): 40 min on 16 vCPUs (AMD EPYC).", "HSE06 single point, with its SCF unconverged, 2 runs (10 atoms, 100 k-points, spin-polarised): 98 s to 2.6 min each on 16 vCPUs (AMD EPYC).", "Together these used 12 vCPU-hours."]}}